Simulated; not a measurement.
{"formula": "CrCo2Ni", "space_group": "P4/mmm", "property": "orbital make-up of the electronic states", "method": {"name": "r²SCAN, with Löwdin's projections of the states", "program": "our DFT code", "known_error": "In our tests on 61 crystals, our DFT code and VASP agreed within 0.05 eV on a centre and 1 point on a share nine times in ten, but another choice of orbitals often changes a share by 10 to 60% of itself, and typically moves a centre by 0.1 eV, or by 0.3 for an early metal's d and 0.7 for a metal's p."}, "notes": ["Our DFT code projects the states on free atoms' orbitals, made orthogonal by Löwdin's method, and our own script averages over energy, so counts and shares are approximate.", "A shell's centre is the mean energy of the middle 80% of its filled states, over all its element's atoms, and its marks are the means around their 10% and 90% points. Its count includes its share of the bonds, so a formally empty shell has one too.", "Energies are from the Fermi level, and states are counted down to −12 eV, or −17 for Cr 3d. A shell may have gaps between its marks, so its centre is a mean and needn't be a level. Weight in a distant band can pull a mark far out, and the centre too.", "Densities of states are of both spins, and are converged to about 5%, except beside narrow peaks and in dips. Those at the Fermi level are averaged over about 0.1 eV, so beside a steep edge they take in its tail.", "The rest of the states lies in shells that aren't named, such as most elements' outer s, or in no orbital, as between the atoms. Most metals' empty p shells aren't projected on, so their neighbours' counts and shares take in part of that weight.", "The remaining notes are on the crystal's structure and ground state.", "r²SCAN puts the magnetic metals Cr, Fe and Co too low in energy beside many of their compounds, so one that has been made can seem unstable, most of all where that element is among its competing phases.", "r²SCAN can give a metal moments that are too large, or that the real one lacks, and can choose the wrong order."], "values": {"filled_shells": {"Cr 3d": {"electrons_per_atom": 5.0, "centre_eV": -2.88, "lower_mark_eV": -5.0, "upper_mark_eV": -0.8}, "Co 3d": {"electrons_per_atom": 7.8, "centre_eV": -2.75, "lower_mark_eV": -4.6, "upper_mark_eV": -0.9}, "Ni 3d": {"electrons_per_atom": 8.8, "centre_eV": -2.51, "lower_mark_eV": -4.3, "upper_mark_eV": -1.2}}, "states_at_the_fermi_level_per_eV_per_atom": 0.67, "mean_states_per_eV_per_atom_in_ranges_from_the_fermi_level": {"−1.5 to 0 eV": 1.09, "−0.3 to 0 eV": 0.63, "0 to 0.3 eV": 0.85, "0 to 1.5 eV": 1.26}, "shares_at_the_fermi_level_percent": {"Co 3d": 64, "Cr 3d": 19, "Ni 3d": 11, "the rest": 6}, "states_at_the_fermi_level_per_eV_per_atom_of_its_element": {"Cr 3d": 0.51, "Co 3d": 0.85, "Ni 3d": 0.3}}, "structure": {"cell": {"a": 3.497, "c": 3.632}, "sites": [["Cr", "1a", 0, 0, 0], ["Co", "2e", 0, 0.5, 0.5], ["Ni", "1c", 0.5, 0.5, 0]], "relaxed_in": "r²SCAN", "starting_structure": "a calculated one from the Alexandria database"}, "ground_state": {"method": "r²SCAN", "program": "our DFT code", "energy_above_hull_meV_per_atom": 131, "magnetic_order": "ferrimagnetic"}, "notes_on_the_results": {"notes": ["Within 1.5 eV of the Fermi level the density of states, per eV and atom and averaged over about 0.1 eV, is highest (1.90) at +0.70 eV. It stays above half of that from +0.23 to +1.48 eV. Within 1.5 eV of the Fermi level it is lowest (0.63) at −0.30 eV."]}, "run_times": {"this_property": ["Our DFT code, r²SCAN single point with density of states (4 atoms, 10×10×10 k-mesh, 6,498-point k-mesh for the density of states, spin-polarised): 2.3 min on 4 vCPUs (Intel Xeon)."]}}